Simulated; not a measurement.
{"what": "The least recoil energy that knocks Mg off a surface, as in sputtering and in the ion step of plasma atomic layer etching", "surface": "bare MgO(100), then modified (O replaced by 2 Cl: 8 in the cell, or 5.7 per nm²)", "kick": "It's given to the Mg atom, along the outward normal.", "series": "Other records change the material, its ending, the modifier, its coverage, the kicked atoms or the angle.", "method": "Born–Oppenheimer molecular dynamics in plane-wave PAW DFT, with r²SCAN in VASP, a cutoff of 400 eV and no dipole correction. It has Γ alone, Gaussian smearing of 0.08 eV, whose free energy it follows, and the PAW files Cl, Mg and O.", "search": "The kicked atoms are given one common velocity, and the rest start still, at 0 K. Velocity Verlet moves them on VASP's forces, with no thermostat and a time step that keeps each move under about 0.1 Å. As bonds stretch, the electrons are solved again from spin-polarised starts, and a lower state is taken. A trial near the threshold then goes back to about where that state became the lower. The energy that it still gains is added to the outward motion of the kicked atoms and their ligands. A trial ends once the leading atom has turned back, or has come clear, with whatever it carries, by 2.5 Å more than the covalent radii's sum and at least 4 Å, or by 0.8 Å less once it's over the whole slab and pulled by under 0.2 eV/Å. One that does neither in 1.6 ps or 700 steps, or that nears the slab's next image, counts as not leaving. One that is clear counts as leaving if it has energy to spare. That is its kinetic energy along the normal, less the binding that remains and the numerical drift of the total energy, of which a hot molecule, or one with atoms that weren't kicked, is charged only its rise's share. The binding comes from the slab and the fragment calculated apart, each neutral and as it stands. Kicks are tried until one that takes it off and one that doesn't lie within 6%. That assumes that a stronger kick never does less, which can fail where the atom runs into others or can take them with it. Where that seemed likely, a weaker kick was tried too.", "limits": "This is one site and one direction, and counts only the first flight. What leaves is taken to be neutral, and the electrons stay in their lowest state that was found. Their total spin is free to change, which a real flight may be too quick for, and would then cost more. There are no vibrations, which would spread the threshold, and no spin–orbit coupling, which would lower it for a heavy open-shell atom. It isn't the ion energy at which sputtering begins, since an ion passes on only part of its energy, and that has to be turned outwards.", "check_against_measurements": "Three thresholds in r²SCAN were checked against electron-beam damage. A threshold's largest part is the energy to free an atom, which was checked by 24 elements' cohesive energies, without zero-point or spin–orbit terms. In r²SCAN those are a mean of 0.36 eV (6%) off, and the differences between elements 0.51 eV (25%), of which 94% have the right sign. The three thresholds meet the marks that were set beforehand, and those differences miss theirs, of 20%. Neither check has a surface of this sort, so it's unchecked.", "slab": "Mg₄₈Cl₁₆O₄₀, over 141 Å². The slab was cut from the bulk crystal, with 3 planes, of which the lowest is held. Its back is bare and relaxed. The modified layer is the lowest, in r²SCAN+rVV10 in our DFT code, of those that learned potentials proposed after 31,192 trial structures. A plasma leaves a layer that is less ordered, and often thicker. Its lattice is r²SCAN+rVV10's, from our DFT code. Its free atoms were relaxed in r²SCAN in VASP, to a largest force of 0.04 eV/Å.", "threshold_in_r²SCAN": {"eV": 11.2, "between_eV": [10.92, 11.52], "found": "as the middle of those two kicks, to within 2.7%", "the_Mg_leaves_just_above_it_as": "Mg", "ratio_to_the_frozen_removal_energy": 1.17}, "the_kicked_atoms": {"about": "In r²SCAN, before the kick. Bonds are judged by distance, up to 1.25 times the covalent radii's sum, but none is counted between a compound's cations, and only one for an H on a non-metal. Bader's charges scatter by about 0.1 e between like atoms.", "kicked_mass_Da": 24.3, "depth_of_the_Mg_under_the_highest_atom_Å": 1.42, "bonds_to_the_rest_Å": {"Mg–Cl": [2.42, 2.46, 2.56, 2.56, 2.62, 2.82]}, "in_the_way": "Going straight, a kicked Mg would pass 2.01 Å from Cl 99. They're 2.42 Å apart at rest, and their covalent radii sum to 2.43. So it probably has to squeeze past, and the threshold may not be a measure of its bonds alone.", "Bader_charges_e": {"the_kicked_Mg": 1.7, "mean_of_the_atoms_that_hold_it": {"Cl": -0.85}}, "the_slab's_gap_on_these_k_points_eV": 4.21}, "frozen_removal_energy": {"about": "The energy to take the kicked atoms far away with every atom frozen, theirs and the slab's, as single points on the r²SCAN structure. The slab and the free atoms are each neutral, and each the lowest that a few starting spins led to. The other methods start from r²SCAN's electronic states, and only rVV10 has long-range dispersion. Nothing relaxes, so it's more than a desorption energy.", "eV": {"r²SCAN": 9.56, "r²SCAN+rVV10": 9.69, "PBEsol": 8.93, "RPBE": 8.09, "HSE06": 9.9}, "the_methods": "agree that it costs energy", "spread_eV": 1.81, "spread_%_of_r²SCAN's": 18.9, "moments_in_r²SCAN_μB": {"free Mg": 0, "the slab that is left": 1.99}}, "trials_in_r²SCAN": [{"kick_eV": 9.14, "outcome": "the Mg turned back", "after_fs": 292, "steps_calculated": 132, "highest_rise_Å": 4.12, "gained_by_changes_of_spin_state_eV": 0.02, "drift_of_the_total_energy_%_of_the_kick": 2.1}, {"kick_eV": 10.92, "outcome": "the Mg turned back", "after_fs": 335, "steps_calculated": 149, "highest_rise_Å": 6.5, "gained_by_changes_of_spin_state_eV": 0.04, "drift_of_the_total_energy_%_of_the_kick": 0.1}, {"kick_eV": 11.52, "outcome": "Mg leaves", "after_fs": 129, "steps_calculated": 81, "highest_rise_Å": 6.59, "kinetic_energy_along_the_normal_eV": 0.82, "binding_that_remains_eV": 0.65, "spare_eV": 0.18, "gained_by_changes_of_spin_state_eV": 0.04, "drift_of_the_total_energy_%_of_the_kick": -0.1}, {"kick_eV": 13.68, "outcome": "Mg leaves", "after_fs": 80, "steps_calculated": 75, "highest_rise_Å": 5.97, "kinetic_energy_along_the_normal_eV": 3.62, "binding_that_remains_eV": 0.7, "spare_eV": 2.92, "gained_by_changes_of_spin_state_eV": 0.01, "drift_of_the_total_energy_%_of_the_kick": 0.0}], "the_slowest_flight_that_left": {"about": "In r²SCAN, after the kick of 11.52 eV. The rise, the kinetic energy and the pull are along the normal, for the centre of mass of the kicked atoms with any ligands that hung on them, less any that have broken away. Their moment is that within the PAW spheres, which hold only part of it.", "columns": ["fs", "rise_Å", "kinetic_energy_eV", "the_cell's_potential_energy_eV", "pull_back_eV_per_Å", "moment_μB"], "rows": [[5.68, 0.54, 11.06, 0.46, 1.49, 0.0], [11.53, 1.08, 10.2, 1.23, 1.57, 0.0], [16.58, 1.52, 9.53, 1.64, 1.51, 0.0], [22.86, 2.06, 8.46, 2.52, 2.63, 0.0], [29.65, 2.58, 6.78, 4.13, 3.55, 0.0], [36.03, 3.02, 5.31, 5.55, 3.08, 0.0], [44.86, 3.55, 3.88, 6.88, 2.19, 0.16], [55.12, 4.09, 2.97, 7.7, 1.46, 0.21], [64.77, 4.53, 2.36, 8.24, 1.29, 0.22], [77.98, 5.06, 1.73, 8.75, 1.07, 0.22], [93.4, 5.58, 1.27, 9.18, 0.67, 0.18], [107.96, 6.02, 1.03, 9.4, 0.45, 0.15], [125.96, 6.51, 0.84, 9.58, 0.32, 0.13]], "hardest_pull_eV_per_Å": 3.59, "at_a_rise_of_Å": 2.76, "as_Mg_comes_clear": {"angle_from_the_normal_deg": 13, "kinetic_energy_of_its_sideways_motion_eV": 0.04, "kinetic_energy_of_the_slab_eV": 1.02, "largest_move_of_an_atom_of_the_slab_Å": 1.32}}, "least_energy_of_a_particle_that_could_give_the_kick": {"about": "By the kinematics of one elastic head-on collision, from the r²SCAN threshold. They hold only for one direct hit from behind the atom, as by an electron that has crossed a thin foil, and aren't thresholds for a plasma's ions.", "an_ion_eV": {"He": 23.1, "Ne": 11.3, "Ar": 11.9, "Kr": 16.1, "Xe": 21.3}, "an_electron_keV": 112.0}, "tests_of_the_method": {"The frozen removal energy in r²SCAN on a shifted 2×2 mesh": {"eV": 9.57, "difference_eV": 0.01, "difference_%": 0.1}}, "structure": {"about": "In Å, with atoms counted from 0.", "cell": [[11.866, 0.0, 0.0], [0.0, 11.866, 0.0], [0.0, 0.0, 21.9]], "symbols": ["Mg", "Mg", "Mg", "Mg", "Mg", "Mg", "Mg", "Mg", "Mg", "Mg", "Mg", "Mg", "Mg", "Mg", "Mg", "Mg", "O", "O", "O", "O", "O", "O", "O", "O", "O", "O", "O", "O", "O", "O", "O", "O", "Mg", "Mg", "Mg", "Mg", "Mg", "Mg", "Mg", "Mg", "Mg", "Mg", "Mg", "Mg", "Mg", "Mg", "Mg", "Mg", "O", "O", "O", "O", "O", "O", "O", "O", "O", "O", "O", "O", "O", "O", "O", "O", "Mg", "Mg", "Mg", "Mg", "Mg", "Mg", "Mg", "Mg", "Mg", "Mg", "Mg", "Mg", "Mg", "O", "O", "O", "O", "O", "O", "O", "O", "Cl", "Cl", "Cl", "Cl", "Cl", "Cl", "Cl", "Mg", "Mg", "Mg", "Cl", "Cl", "Cl", "Cl", "Cl", "Cl", "Cl", "Cl", "Cl"], "positions": [[11.847, 11.859, 2.04], [11.847, 2.96, 2.04], [11.847, 5.926, 2.04], [11.847, 8.892, 2.04], [2.948, 11.859, 2.04], [2.948, 2.96, 2.04], [2.948, 5.926, 2.04], [2.948, 8.892, 2.04], [5.915, 11.859, 2.04], [5.915, 2.96, 2.04], [5.915, 5.926, 2.04], [5.915, 8.892, 2.04], [8.881, 11.859, 2.04], [8.881, 2.96, 2.04], [8.881, 5.926, 2.04], [8.881, 8.892, 2.04], [1.464, 1.476, 2.0], [1.464, 4.442, 2.0], [1.464, 7.408, 2.0], [1.464, 10.375, 2.0], [4.431, 1.476, 2.0], [4.431, 4.442, 2.0], [4.431, 7.408, 2.0], [4.431, 10.375, 2.0], [7.397, 1.476, 2.0], [7.397, 4.442, 2.0], [7.397, 7.408, 2.0], [7.397, 10.375, 2.0], [10.364, 1.476, 2.0], [10.364, 4.442, 2.0], [10.364, 7.408, 2.0], [10.364, 10.375, 2.0], [1.519, 1.445, 4.089], [1.538, 4.389, 4.196], [1.454, 7.429, 4.15], [1.455, 10.477, 4.094], [4.433, 1.469, 4.069], [4.436, 4.338, 4.062], [4.431, 7.418, 4.13], [4.439, 10.482, 4.098], [7.341, 1.431, 4.091], [7.339, 4.375, 4.18], [7.397, 7.415, 4.108], [7.409, 10.491, 4.28], [10.368, 1.4, 4.076], [10.367, 4.429, 4.117], [10.357, 7.401, 4.093], [10.351, 10.453, 4.02], [11.838, 11.869, 4.043], [11.859, 2.921, 4.255], [11.872, 5.921, 4.119], [11.817, 8.942, 4.231], [2.947, 11.867, 4.038], [2.962, 2.95, 4.039], [2.989, 5.932, 4.255], [2.95, 8.914, 4.271], [5.901, 11.88, 4.05], [5.911, 2.937, 4.051], [5.861, 5.907, 4.219], [5.861, 8.884, 4.225], [8.898, 11.879, 4.06], [8.878, 2.902, 4.26], [8.865, 5.898, 4.101], [8.935, 8.899, 4.152], [7.793, 11.047, 7.898], [11.877, 3.178, 6.323], [11.802, 5.92, 6.198], [11.739, 8.65, 6.346], [2.786, 6.015, 6.35], [2.889, 8.814, 6.367], [6.646, 15.518, 7.907], [4.525, 7.514, 8.656], [6.057, 5.998, 6.284], [6.081, 8.875, 6.327], [8.896, 3.146, 6.309], [8.907, 5.921, 6.182], [8.825, 8.712, 6.219], [1.419, 4.566, 6.382], [1.414, 7.435, 6.242], [4.439, 7.421, 6.601], [7.429, 7.349, 6.168], [10.371, 4.469, 6.182], [10.338, 7.315, 6.168], [7.461, 4.521, 6.32], [7.53, 10.169, 6.251], [4.464, 15.897, 6.682], [4.405, 10.771, 6.682], [2.736, 5.842, 8.984], [6.95, 13.302, 6.911], [6.191, 5.758, 9.008], [6.356, 9.131, 8.954], [3.699, 1.854, 9.32], [-1.369, 13.359, 9.228], [2.343, 3.603, 8.017], [2.482, 11.752, 8.489], [-1.725, 9.793, 7.903], [-1.475, 13.087, 6.775], [-3.248, 12.037, 9.911], [12.008, 3.417, 9.03], [0.478, 11.935, 9.828], [1.177, 10.562, 6.635], [2.849, 9.236, 9.118], [8.773, 3.414, 8.997], [1.942, 1.606, 6.672]], "held_atoms": [0, 1, 2, 3, 4, 5, 6, 7, 8, 9, 10, 11, 12, 13, 14, 15, 16, 17, 18, 19, 20, 21, 22, 23, 24, 25, 26, 27, 28, 29, 30, 31], "kicked_atoms": [94], "direction_of_the_kick": [0, 0, 1], "moves_of_over_0.2_Å_by_the_end_of_the_trial_at_11.52_eV": {"Cl 91": [-0.23, -0.03, 1.09], "Mg 92": [0.09, -0.12, 0.3], "Mg 94": [0.48, 0.35, 6.59], "Cl 99": [-0.5, 0.2, 1.21], "Cl 101": [0.28, -0.21, 0.71]}}, "run_times": ["r²SCAN relaxation in VASP (104 atoms): 345 s on 32 vCPUs (Intel Xeon).", "single point in VASP (r²SCAN), 6 runs (103 to 104 atoms): 86 to 2,522 s each on 32 vCPUs (AMD EPYC, Intel Xeon).", "single points of a free atom or molecule in VASP, in several spin states (r²SCAN) (1 atoms): 22 s on 16 vCPUs (AMD EPYC).", "a leg of a r²SCAN trajectory in VASP, 14 runs (104 atoms): 932 to 5,085 s each on 32 vCPUs (AMD EPYC, Intel Xeon).", "single points in VASP (r²SCAN, r²SCAN+rVV10, PBEsol, RPBE), 2 runs (103 to 104 atoms): 130 to 706 s each on 32 vCPUs (AMD EPYC).", "single points of a free atom or molecule in VASP, in several spin states (r²SCAN, r²SCAN+rVV10, PBEsol, RPBE) (1 atoms): 121 s on 16 vCPUs (Intel Xeon).", "r²SCAN single point in VASP, with Bader's charges by critic2 (104 atoms): 121 s on 32 vCPUs (Intel Xeon).", "single points in VASP (r²SCAN, HSE06), 2 runs (103 to 104 atoms): 347 to 1,027 s each on 32 vCPUs (AMD EPYC, Intel Xeon).", "single points of a free atom or molecule in VASP, in several spin states (r²SCAN, HSE06) (1 atoms): 31 s on 16 vCPUs (AMD EPYC)."]}